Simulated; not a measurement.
{"material": "amorphous Sn₄₃In₂₅Ge₂₁Ga₁₁ oxide", "family": "amorphous oxide semiconductors", "design": {"base": "Sn", "second": "Ge", "second_percent": 21, "third": "Ga", "third_percent": 11, "fourth": "In", "fourth_percent": 25}, "nominal_atomic_percent": {"Ga": 3.9, "Ge": 7.45, "In": 8.87, "O": 64.54, "Sn": 15.25}, "method": "One cell of this glass, which learned potentials quenched from the melt and DFT then relaxed. One cell's values scatter about the glass's. Springs kept the hot anions from pairing. So fast a quench leaves more disorder than a real glass has, and the composition may really crystallise or unmix. VASP then calculated the cells in r²SCAN+rVV10 at one k-point, without spin. A cell counts as relaxed if no force is over 0.15 eV/Å. A learned potential proposes how the ions follow a strain or a field, and directions in which it slides are pinned. That can leave one cell's modulus a fifth too high. The moduli are Voigt's averages, an upper bound. Neighbours are counted within 1.32 times the cation's usual distance to its three nearest anions, and their means are over the cations. The mean bond length averages each kind of bond's median. The formation energy is from the elements' crystals and molecules, whose runs had their own cutoff and k-meshes, with no correction. The electrons' responses are plain r²SCAN's. The spectrum is of independent electrons on a finer mesh, with the empty bands raised by HSE06's shift. Tauc's line is fitted where α is 30,000 to 200,000 per cm, and no gap is given where it ends well below the cells' lowest transitions. The index is at 633 nm, from ε∞ in a finite field, with that spectrum's dispersion.", "check_against_measurements": {"summary": "Against measurements on dense films and bulk glasses of oxides and oxynitrides, this method's mean error, and its root-mean-square error in a change, were: density 1% low and 5% (45 cases); Young's modulus 18% low and 21% (29 cases); index 1% high and 3% (34 cases); dielectric constant κ 3% low and 37% (76 cases); Tauc gap 13% low and 23% (31 cases, and 1 with no value). Over amorphous materials of all sorts, they were 1% high and 2% for 50 bond lengths, and 1% high and 13% for 53 coordination numbers. No formation energy or thermal conductivity was compared.", "properties": {"density": {"bar": "met", "least_change_taken_as_resolved": "12%"}, "Young's modulus": {"bar": "missed, with an error in a change of 21% (23% among films), against a bar of 11% and 64% for predicting no change", "least_change_taken_as_resolved": "26%"}, "refractive index": {"bar": "missed, with an error in a change of 4.1% among films, against a bar of 3.5% and 19% for predicting no change", "least_change_taken_as_resolved": "7%"}, "dielectric constant κ": {"bar": "missed, with an error in a change of 37% (45% among films), against a bar of 15% and 90% for predicting no change", "least_change_taken_as_resolved": "57%"}, "mean bond length": {"bar": "missed, with an error in a change of 2.7% among films, against a bar of 2% and 22% for predicting no change", "least_change_taken_as_resolved": "4%"}, "mean coordination number": {"bar": "missed, with an error in a change of 13% (15% among films), against a bar of 10% and 69% for predicting no change", "least_change_taken_as_resolved": "17%"}}}, "atoms_in_the_cell": {"Ga": 4, "Ge": 7, "In": 8, "O": 62, "Sn": 15}, "density_g_per_cm3": 6.007, "youngs_modulus_gpa": 117.645, "mean_coordination": 5.441, "mean_bond_length_angstrom": 2.028, "formation_energy_ev_per_atom": -1.761, "bulk_modulus_gpa": 100.862, "shear_modulus_gpa": 45.054, "failures": [], "structure_from_the_learned_potential": {"cubic_cell_side_angstrom": 10.764, "positions_angstrom": {"Ga": [[6.222, 1.456, 9.357], [6.418, 9.276, 3.445], [1.662, 3.275, 3.048], [3.299, 5.752, 9.729]], "Ge": [[0.337, 6.028, 2.841], [8.827, 10.359, 8.662], [0.369, 4.366, 5.441], [7.013, 9.072, 6.154], [7.631, 3.874, 8.194], [2.283, 3.107, 9.076], [9.008, 7.921, 3.467]], "In": [[8.327, 1.055, 5.643], [7.526, 1.831, 2.054], [7.843, 5.708, 5.789], [4.044, 7.132, 4.602], [1.422, 8.806, 4.694], [7.776, 7.114, 9.059], [2.099, 0.78, 0.447], [10.201, 8.274, 0.242]], "O": [[6.633, 3.347, 9.456], [5.882, 7.383, 9.875], [5.619, 8.609, 1.851], [6.358, 0.161, 2.644], [0.854, 7.1, 1.536], [2.824, 8.339, 3.158], [3.436, 2.255, 10.129], [0.936, 2.237, 10.162], [3.436, 7.222, 8.58], [9.285, 9.088, 2.11], [9.424, 6.311, 2.351], [1.676, 2.038, 7.753], [8.644, 8.956, 9.675], [6.996, 4.392, 4.343], [8.088, 9.232, 4.453], [7.514, 7.487, 6.865], [5.736, 10.335, 9.911], [7.947, 1.017, 9.056], [1.34, 5.355, 4.204], [0.913, 9.732, 6.61], [2.7, 7.848, 5.977], [6.418, 4.634, 7.094], [1.266, 8.402, 9.938], [3.381, 3.66, 2.619], [8.679, 3.583, 1.76], [0.573, 4.398, 1.962], [4.929, 6.02, 3.008], [10.605, 7.538, 4.14], [8.844, 1.236, 3.646], [10.288, 1.466, 6.265], [6.003, 3.425, 2.279], [9.329, 1.155, 0.972], [6.431, 0.102, 5.6], [4.535, 4.832, 0.089], [9.538, 6.484, 10.129], [0.433, 6.959, 7.578], [8.589, 5.387, 7.977], [3.466, 4.232, 8.243], [9.729, 3.63, 9.536], [5.606, 8.547, 4.927], [8.442, 10.017, 6.952], [4.227, 5.168, 5.47], [5.719, 9.334, 7.448], [0.67, 10.672, 4.125], [3.764, 1.142, 1.7], [7.15, 6.014, 1.02], [3.474, 7.002, 0.468], [6.016, 1.651, 0.46], [5.101, 1.728, 7.805], [0.306, 4.167, 7.202], [9.56, 4.817, 4.901], [3.305, 9.921, 8.093], [0.888, 10.009, 1.277], [4.837, 2.589, 5.21], [1.252, 2.887, 4.84], [0.864, 1.878, 2.052], [1.617, 4.78, 9.708], [10.421, 0.273, 8.818], [3.169, 0.347, 5.38], [3.47, 9.723, 0.183], [8.471, 2.738, 7.155], [7.639, 6.852, 3.9]], "Sn": [[4.646, 8.81, 9.138], [10.278, 0.24, 2.538], [10.308, 2.17, 8.162], [5.157, 10.547, 1.078], [5.324, 6.634, 1.09], [1.817, 8.383, 7.852], [4.63, 0.134, 6.651], [4.713, 3.651, 6.849], [10.612, 5.502, 8.751], [2.29, 8.418, 1.185], [10.302, 2.996, 0.739], [7.784, 5.13, 2.641], [4.969, 4.122, 3.893], [4.507, 3.002, 0.964], [1.338, 0.857, 5.876]]}}, "structure_relaxed_by_dft": {"cubic_cell_side_angstrom": 10.738, "positions_angstrom": {"Ga": [[6.209, 1.447, 9.331], [6.4, 9.249, 3.442], [1.658, 3.263, 3.038], [3.293, 5.737, 9.69]], "Ge": [[0.335, 6.017, 2.835], [8.819, 10.324, 8.639], [0.374, 4.355, 5.432], [7.002, 9.048, 6.146], [7.626, 3.864, 8.202], [2.275, 3.104, 9.046], [8.984, 7.9, 3.457]], "In": [[8.301, 1.067, 5.634], [7.511, 1.828, 2.053], [7.819, 5.688, 5.783], [4.032, 7.11, 4.596], [1.42, 8.786, 4.691], [7.748, 7.086, 9.045], [2.094, 0.772, 0.433], [10.176, 8.258, 0.238]], "O": [[6.617, 3.344, 9.463], [5.857, 7.359, 9.845], [5.608, 8.583, 1.84], [6.342, 0.165, 2.649], [0.852, 7.085, 1.524], [2.824, 8.316, 3.151], [3.431, 2.248, 10.102], [0.93, 2.243, 10.128], [3.428, 7.212, 8.547], [9.254, 9.075, 2.098], [9.39, 6.305, 2.343], [1.689, 2.023, 7.722], [8.608, 8.929, 9.661], [6.982, 4.362, 4.346], [8.074, 9.211, 4.449], [7.497, 7.463, 6.86], [5.734, 10.305, 9.89], [7.944, 1.021, 9.014], [1.355, 5.335, 4.193], [0.903, 9.716, 6.596], [2.691, 7.816, 5.975], [6.403, 4.626, 7.1], [1.26, 8.395, 9.904], [3.378, 3.652, 2.604], [8.659, 3.58, 1.76], [0.572, 4.394, 1.944], [4.922, 6.005, 2.998], [10.588, 7.517, 4.125], [8.827, 1.233, 3.636], [10.259, 1.454, 6.251], [5.996, 3.422, 2.27], [9.298, 1.154, 0.954], [6.416, 0.113, 5.593], [4.523, 4.814, 0.086], [9.517, 6.464, 10.117], [0.414, 6.953, 7.561], [8.584, 5.378, 7.952], [3.458, 4.232, 8.222], [9.681, 3.62, 9.512], [5.583, 8.528, 4.929], [8.445, 9.982, 6.928], [4.216, 5.156, 5.464], [5.714, 9.318, 7.442], [0.672, 10.649, 4.105], [3.747, 1.135, 1.702], [7.134, 5.994, 0.999], [3.455, 6.983, 0.459], [6.004, 1.641, 0.465], [5.086, 1.728, 7.786], [0.324, 4.156, 7.195], [9.541, 4.809, 4.884], [3.293, 9.919, 8.071], [0.885, 9.982, 1.271], [4.807, 2.569, 5.198], [1.252, 2.867, 4.833], [0.858, 1.869, 2.036], [1.605, 4.773, 9.685], [10.418, 0.261, 8.821], [3.162, 0.333, 5.342], [3.466, 9.7, 0.178], [8.451, 2.745, 7.13], [7.598, 6.842, 3.894]], "Sn": [[4.632, 8.794, 9.107], [10.25, 0.236, 2.525], [10.283, 2.154, 8.144], [5.147, 10.52, 1.08], [5.306, 6.612, 1.077], [1.802, 8.371, 7.838], [4.616, 0.135, 6.627], [4.708, 3.647, 6.833], [10.586, 5.494, 8.732], [2.288, 8.4, 1.187], [10.27, 2.995, 0.731], [7.752, 5.121, 2.633], [4.954, 4.106, 3.886], [4.5, 2.993, 0.957], [1.335, 0.855, 5.854]]}}, "run_times": ["melt and quench on the learned potential PET-MAD-S 1.6 (with VASP's single points, to correct its pressure), 6 runs (96 to 101 atoms): 2,082 to 7,410 s each on 16 vCPUs (AMD EPYC, Intel Xeon).", "r²SCAN+rVV10 relaxation in VASP, 6 runs (96 to 101 atoms): 602 to 4,901 s each on 16 vCPUs (AMD EPYC).", "r²SCAN response to a field in VASP, 4 runs (96 to 101 atoms): 1,330 to 2,855 s each on 16 vCPUs (AMD EPYC, Intel Xeon).", "r²SCAN+rVV10 force constants in VASP, 4 runs (96 to 101 atoms): 1,931 to 2,858 s each on 16 vCPUs (AMD EPYC).", "r²SCAN+rVV10 elastic constants in VASP, 5 runs (96 to 101 atoms): 1,237 to 3,896 s each on 16 vCPUs (AMD EPYC).", "HSE06 levels in VASP, 4 runs (96 to 101 atoms): 186 to 331 s each on 16 vCPUs (AMD EPYC, Intel Xeon).", "r²SCAN optical spectrum in VASP, 4 runs (96 to 101 atoms): 1,221 to 2,431 s each on 16 vCPUs (AMD EPYC, Intel Xeon).", "r²SCAN+rVV10 elastic constants in VASP, with no result: 3,507 s on 16 vCPUs (Intel Xeon)."]}